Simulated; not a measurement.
{"formula": "In4Bi", "space_group": "P-3m1", "property": "relaxed structure and formation energy", "method": {"name": "r²SCAN+rVV10", "program": "dft"}, "notes": ["A learned potential took the relaxation's first steps, and DFT finished it. No distortion of lower symmetry was looked for, except any that an order of spins or orbitals brings, so the crystal may be unstable against one.", "The hull is built from a list of measured and predicted phases of these elements, in the same method. Most of those were relaxed by a learned potential and then loosely by DFT, which in a few left the potential's cell as it was.", "Without spin–orbit coupling, which lowers free atoms of Tl, Pb, Bi and Po, the cohesive energy is too high.", "The states at the Fermi level are averaged over about 0.1 eV.", "A label such as In1 counts that element's sites, in the structure's order.", "The formation energy is relative to fcc In and rhombohedral Bi."], "structure": {"cell": {"a": 3.371, "c": 13.83}, "sites": [["In", "2d", "1/3", "2/3", 0.2071], ["In", "2d", "1/3", "2/3", 0.5973], ["Bi", "1a", 0, 0, 0]], "relaxed_in": "r²SCAN+rVV10", "before_relaxation": {"source": "a calculated one from the Alexandria database", "space_group": "P-3m1", "cell": {"a": 3.436, "c": 13.938}, "sites": [["In", "2d", "1/3", "2/3", 0.2052], ["In", "2d", "1/3", "2/3", 0.5993], ["Bi", "1a", 0, 0, 0]]}}, "values": {"formation_energy_eV_per_atom": 0.05, "energy_above_hull_meV_per_atom": 66, "cohesive_energy_eV_per_atom": 2.58, "band_gap_eV": 0.0, "states_at_fermi_level_per_eV_per_atom": 0.45, "unenhanced_sommerfeld_coefficient_mJ_per_K2_per_mol_of_atoms": 1.07, "density_g_per_cm3": 8.16, "volume_Å3_per_atom": 27.21, "magnetic_order": "none", "formation_energy_with_spin_orbit_eV_per_atom": 0.051, "band_gap_with_spin_orbit_eV": 0.0, "states_at_fermi_level_with_spin_orbit_per_eV_per_atom": 0.46, "dimensions_of_bonding": 3, "is_polar": false, "nearest_neighbours_Å": {"In–In": 3.32, "Bi–Bi": 3.37}, "neighbours": {"In1": "9 In (3 at 3.33 and 6 at 3.37 Å) and 3 Bi at 3.46 Å [cuboctahedron]", "In2": "12 In (3 at 3.32, 3 at 3.33 and 6 at 3.37 Å) [anticuboctahedron]", "Bi": "6 Bi at 3.37 Å and 6 In at 3.46 Å [cuboctahedron]"}, "lowest_mixture_of_other_formulas": [{"formula": "In", "share_of_atoms": 0.6}, {"formula": "InBi", "space_group": "F-43m", "share_of_atoms": 0.4, "formation_energy_eV_per_atom": -0.04, "structure_is_from": "the Materials Project"}], "energy_above_that_mixture_meV_per_atom": 66}, "notes_on_the_results": {"notes": ["The values with spin–orbit coupling rest on a further run, with no atom moved. All the others leave it out. The coupling's change in the states at the Fermi level is only rough, above all near a band's edge, since its tetrahedra aren't corrected for the bands' curvature.", "The InBi in the mixture lies 13 meV per atom below a measured form, which is in space group P4/nmm (COD 9008957).", "Another structure of this formula, one from the Materials Project in space group C2/m, lies 2 meV per atom above the crystal, which counts as a tie, and has nearly the same volume.", "No moments survive from a start with parallel spins."], "on_the_method": {"known_error": "On compounds with a large volume per atom in our tests, it missed measured formation enthalpies by 0.06 eV per atom and volumes by 1.7% on average. Its competing phases and elements may have used any of our builds. Put on one zero, their energies agreed within 0.13 meV per atom in nine of ten, but about one magnetic run in fifty ended in another state."}}, "run_times": {"relaxation_and_ground_state": ["The learned potential PET-MAD, first guess at the structure, which DFT may not use (5 atoms): 15 s on 4 vCPUs (AMD EPYC).", "r²SCAN+rVV10 single point, 3 runs (5 atoms): from 12 s (300 k-points, light settings) to 17 s (300 k-points, spin-polarised, light settings) on 4 vCPUs (Intel Xeon), summing to 43 s.", "r²SCAN+rVV10 relaxation (5 atoms, 288 k-points, 6 steps): 26 s on 4 vCPUs (Intel Xeon).", "r²SCAN+rVV10 relaxation (5 atoms, 900 k-points, 9 steps): 12 s on 16 vCPUs (AMD EPYC).", "r²SCAN+rVV10 single point with band energies (5 atoms, 432 k-points, bands at 211 k-points): 6 s on 16 vCPUs (AMD EPYC).", "r²SCAN+rVV10 single point with density of states (5 atoms, 225 k-points, 1,800-point k-mesh for the density of states): 16 s on 4 vCPUs (Intel Xeon).", "r²SCAN+rVV10+SOC single point with density of states (5 atoms, 225 k-points, 1,800-point k-mesh for the density of states): 18 s on 16 vCPUs (Intel Xeon).", "Together these used 16 vCPU-minutes."]}}